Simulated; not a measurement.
{"formula": "BP", "space_group": "F-43m", "property": "an insulator's optical gap, which is its quasiparticle gap less the exciton's binding", "method": {"name": "G₀W₀ with the Wannier–Mott model, starting from the crystal as relaxed in r²SCAN", "program": "dft", "as_run": ["Optical gap by G₀W₀, with the Wannier–Mott model in place of the Bethe–Salpeter equation, in the DFT code, from r²SCAN's states on its structure from r²SCAN. Spin–orbit coupling, phonons and the ions' screening are left out."], "by_quantity": ["optical gap: G₀W₀ and the Wannier–Mott model, for the lowest exciton, which may be dark or indirect; estimated for the indirect exciton, with the direct one at 4.49 eV, and with the binding by the Wannier–Mott model"], "in_general": "The lowest singlet exciton's binding energy is taken off G₀W₀'s gap from r²SCAN, which copper can make 1 eV too low. Spin–orbit coupling, phonons and the ions' screening are left out. The result missed 45 measured optical gaps above 3 eV by 0.4 eV on average, against HSE06's 0.8. It was 0.3 eV too high in d⁰ and f⁰ oxides under 5 eV, probably partly because our basis is incomplete, and averaged 0.3 too low above 5 eV. The DFT code calculates the quasiparticle levels and solves the equation. Our own scripts extrapolate both in k-points and basis, subtract the binding from the gap, and use the Wannier–Mott formula for an exciton that is too wide.", "caveats": ["No parameter was fitted to measurement, but r²SCAN is G₀W₀'s usual start here because it came nearest to measured gaps in tests, which may have included this crystal."]}, "notes": ["Optical gap by G₀W₀, with the Wannier–Mott model in place of the Bethe–Salpeter equation, in the DFT code, from r²SCAN's states on its structure from r²SCAN. Spin–orbit coupling, phonons and the ions' screening are left out."], "structure": {"cell": {"a": 4.537}, "sites": [["B", "4a", 0, 0, 0], ["P", "4c", 0.25, 0.25, 0.25]], "relaxed_in": "r²SCAN", "starting_structure": "a measured one from the Crystallography Open Database"}, "values": {"optical_gap_by_G₀W₀_and_the_Wannier–Mott_model_in_eV": "2.12 (estimated for the indirect exciton, with the direct one at 4.49 eV, and with the binding by the Wannier–Mott model)", "energy_of_the_lowest_direct_exciton_by_G₀W₀_and_the_Wannier–Mott_model_in_eV": 4.49, "excess_of_the_least_direct_gap_over_the_band_gap_by_G₀W₀_before_the_exciton_in_eV": 2.37, "binding_energy_of_the_exciton_that_the_optical_gap_counts_in_eV": "0.03 (by the Wannier–Mott model)", "band_gap_by_G₀W₀_before_the_exciton_in_eV": 2.15, "is_found_to_have_a_dark_or_weak_lowest_exciton_with_no_bright_line_within_0.4_eV_(counted_as_no_if_its_brightness_isn't_calculated)": false}, "notes_on_the_results": {"notes": ["Band gap by G₀W₀: 2.15 eV, indirect, from Γ to a point near k = (0.83, 0, 0). The least direct gap is 4.52 eV, at Γ. Here k is in the reciprocal axes of the conventional cell.", "The bands' curvature at r²SCAN's least direct gap suggests an exciton with a radius of 31 Å, too wide for the equation's k-meshes, so the equation wasn't tried. The Wannier–Mott model stands in, with r²SCAN's masses and an electronic permittivity of 8.74 by perturbation theory. It gives a binding energy of 0.03 eV. The exciton's brightness isn't calculated.", "Optical gap: 2.12 eV, with a numerical error of about 0.06 eV. That is an estimate of the indirect exciton's energy. Only the direct exciton is calculated, which lies at 4.49 eV, and the indirect one is taken to be bound as strongly. Light makes an indirect exciton only with a phonon, so absorption begins weakly."], "on_the_method": {"caveats": ["The bands' curvature at r²SCAN's least direct gap suggests an exciton with a radius of 31 Å, too wide for the equation's k-meshes, so the equation wasn't tried. The Wannier–Mott model stands in, with r²SCAN's masses and an electronic permittivity of 8.74 by perturbation theory. It gives a binding energy of 0.03 eV.", "Optical gap: 2.12 eV, with a numerical error of about 0.06 eV. That is an estimate of the indirect exciton's energy."], "uncertainty_of_the_calculation": {"optical gap": "0.06 eV"}}}, "run_times": {"this_calculation": ["G₀W₀@r²SCAN quasiparticle energies with their ground state, 6 runs (2 atoms): from 2 s (16 k-points, 57 bands, 100 eV screening cutoff) to 27 s (16 k-points, 783 bands, 600 eV screening cutoff) on 4 vCPUs (Intel Xeon), summing to 80 s.", "r²SCAN single point with band energies, 2 runs (2 atoms): 1 s (7×7×7 k-mesh, bands at 38 k-points) and 2 s (12×12×12 k-mesh, bands at 53 k-points) on 4 vCPUs (Intel Xeon).", "r²SCAN DFPT permittivity and Born charges with their ground state (2 atoms, 8×8×8 k-mesh, 8×8×8 k-mesh for the field's response in a reduced basis, 12×12×12 k-mesh for the sum of the electric susceptibility): 7 s on 4 vCPUs (Intel Xeon).", "Together these used 6.0 vCPU-minutes."]}}